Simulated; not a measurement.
{"formula": "Hf3Zr3VBi2", "space_group": "P-62m", "property": "altermagnetism and spin splitting", "method": {"name": "r²SCAN", "program": "dft", "known_error": "Its classing of a given order agreed with a second analysis for all 137 antiferromagnets in our tests, so it is as sure as the calculated order and structure."}, "notes": ["The values leave out spin–orbit coupling.", "The remaining notes are on the crystal's structure and ground state.", "r²SCAN can give a metal moments that are too large, or that the real one lacks, and can choose the wrong order."], "caution": "The crystal's structure or ground state is in some doubt; see the notes after the results.", "values": {"is_altermagnet": false, "largest_spin_moment_within_a_sphere_μB": 1.19}, "structure": {"cell": {"a": 7.899, "c": 3.74}, "sites": [["Hf", "3f", 0.3825, 0, 0], ["Zr", "3g", 0.7567, 0, 0.5], ["V", "1a", 0, 0, 0], ["Bi", "2d", "1/3", "2/3", 0.5]], "relaxed_in": "r²SCAN", "starting_structure": "a calculated one from the Open Quantum Materials Database"}, "ground_state": {"method": "r²SCAN", "program": "dft", "energy_above_hull_meV_per_atom": 78, "magnetic_order": "antiferromagnetic", "kind_of_order_is_decided_in_this_method": false}, "notes_on_the_results": {"notes": ["In the calculated order, spins are opposed in all of the V–V pairs at 3.74 Å. The real crystal's pattern can be another.", "It isn't an altermagnet, since a translation takes one spin's atoms to the other's, which makes the two spins' bands the same at every k-point. None of the orders that were searched is one.", "The remaining notes are on the crystal's structure and ground state.", "The crystal lies 78 meV per atom above another structure of this formula, one from OQMD in space group P-62m too but with its atoms arranged differently.", "The magnetic order is undecided, since the lowest states are too close to rank with confidence.", "In its magnetic order, a distortion strains the crystal by up to 0.9% and shifts atoms by up to 0.07 Å, which is averaged out in the structure that is given."]}}